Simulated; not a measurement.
{"formula": "Sc7Fe2Te2", "space_group": "Imm2", "property": "relaxed structure and formation energy", "method": {"name": "r²SCAN", "program": "dft", "known_error": "On magnetic metals in our tests, it missed measured formation enthalpies by 0.08 eV per atom and volumes by 2% on average. Its competing phases and elements may have used any of our builds. Put on one zero, their energies agreed within 0.13 meV per atom in nine of ten, but about one magnetic run in fifty ended in another state."}, "notes": ["A learned potential took the relaxation's first steps, and DFT finished it. No distortion of lower symmetry was looked for, except any that an order of spins or orbitals brings, so the crystal may be unstable against one.", "The values with spin–orbit coupling rest on a further run, with no atom moved and the spins started along c. All the others leave it out.", "The hull is built from a list of measured and predicted phases of these elements, in the same method. Most of those were relaxed by a learned potential and then loosely by DFT, which in a few left the potential's cell as it was.", "In our tests the cohesive energies of 22 transition metals missed by 0.4 eV per atom on average, and a compound carries its elements' errors in proportion.", "The states at the Fermi level are averaged over about 0.1 eV.", "A label such as Sc1 counts that element's sites, in the structure's order.", "Our list of phases has no other structure of this formula, so none was compared.", "r²SCAN can give a metal moments that are too large, or that the real one lacks, and can choose the wrong order."], "structure": {"cell": {"a": 3.758, "b": 14.429, "c": 8.878}, "sites": [["Sc", "2a", 0, 0, 0], ["Sc", "4d", 0, 0.1369, 0.4133], ["Sc", "4d", 0, 0.3125, 0.6335], ["Sc", "4d", 0, 0.3525, 0.2632], ["Fe", "4d", 0, 0.2292, 0.9383], ["Te", "2a", 0, 0, 0.6618], ["Te", "2b", 0, 0.5, 0.7639]], "relaxed_in": "r²SCAN", "before_relaxation": {"source": "a guess, made by putting other elements into a structure that a learned potential had relaxed, and scaling its cell", "space_group": "Imm2", "cell": {"a": 3.682, "b": 14.512, "c": 8.969}, "sites": [["Sc", "2a", 0, 0, 0], ["Sc", "4d", 0, 0.1346, 0.4196], ["Sc", "4d", 0, 0.315, 0.625], ["Sc", "4d", 0, 0.3521, 0.2697], ["Fe", "4d", 0, 0.2355, 0.9363], ["Te", "2a", 0, 0, 0.6651], ["Te", "2b", 0, 0.5, 0.7654]]}}, "values": {"formation_energy_eV_per_atom": -0.495, "energy_above_hull_meV_per_atom": 61, "cohesive_energy_eV_per_atom": 4.32, "band_gap_eV": 0.0, "states_at_fermi_level_per_eV_per_atom": 0.42, "unenhanced_sommerfeld_coefficient_mJ_per_K2_per_mol_of_atoms": 1.0, "density_g_per_cm3": 4.7, "volume_Å3_per_atom": 21.88, "magnetic_order": "ferromagnetic", "kind_of_order_is_decided_in_this_method": true, "net_moment_μB_per_formula_unit": 1.2, "formation_energy_with_spin_orbit_eV_per_atom": -0.492, "band_gap_with_spin_orbit_eV": 0.0, "states_at_fermi_level_with_spin_orbit_per_eV_per_atom": 0.41, "dimensions_of_bonding": 3, "is_polar": true, "nearest_neighbours_Å": {"Sc–Fe": 2.63, "Sc–Te": 2.94}, "neighbours": {"Sc1": "3 Te at 3.00 Å, 2 Fe at 3.35 Å and 10 Sc (4 at 3.50, 4 at 3.53 and 2 at 3.76 Å)", "Sc2": "2 Fe at 2.70 Å, 3 Te (1 at 2.96 and 2 at 3.03 Å) and 6 Sc (3 at 3.20, 1 at 3.38 and 2 at 3.63 Å)", "Sc3": "3 Fe (2 at 2.63 and 1 at 2.96 Å, the nearest two 91° apart), 1 Te at 2.94 Å and 8 Sc at 3.20 to 3.50 Å", "Sc4": "3 Fe (2 at 2.71 and 1 at 3.39 Å), 2 Te at 2.98 Å and 8 Sc at 3.24 to 3.63 Å", "Fe": "9 Sc (7 at 2.63 to 2.96 and 2 at 3.35 to 3.39 Å)", "Te1": "7 Sc (2 at 2.96, 4 at 2.98 and 1 at 3.00 Å)", "Te2": "8 Sc (2 at 2.94, 2 at 3.00 and 4 at 3.03 Å)"}, "shortest_distances_of_other_pairs_Å": {"Fe–Fe": 3.76}, "lowest_mixture_of_other_formulas": [{"formula": "Sc6FeTe2", "space_group": "P-62m", "share_of_atoms": 0.818, "formation_energy_eV_per_atom": -0.653, "structure_is_from": "the Materials Project"}, {"formula": "ScFe2", "space_group": "Fd-3m", "share_of_atoms": 0.136, "formation_energy_eV_per_atom": -0.164, "structure_is_from": "the Materials Project"}, {"formula": "Sc", "share_of_atoms": 0.045}], "energy_above_that_mixture_meV_per_atom": 61}, "notes_on_the_results": {"notes": ["Through its 1 to 3 Te, each Sc shares a face with 0 to 1 Sc, edges with 0 to 2 Sc, and corners with 7 to 16 Sc (Sc–Te–Sc 65 to 145°). That count leaves out Fe.", "The formation energy is relative to hcp Sc (ferromagnetic in r²SCAN, unlike the real metal; the moments lower that metal by about 40 meV per Sc atom), ferromagnetic bcc Fe and trigonal Te."]}, "run_times": {"relaxation_and_ground_state": ["The learned potential PET-OMat, first guess at the structure, which DFT may not use (11 atoms): 11 s on 4 vCPUs (AMD EPYC).", "r²SCAN single point, 4 runs (11 atoms): from 36 s (40 k-points, spin-polarised) to 95 s (160 k-points, spin-polarised, light settings) on 4 vCPUs (Intel Xeon), summing to 3.8 min.", "r²SCAN single point, 16 runs (spin-polarised): from 23 s (11 atoms, 192 k-points, light settings) to 4.2 min (22 atoms, 270 k-points) on 16 vCPUs, summing to 26 min.", "r²SCAN relaxation, 3 runs (spin-polarised): from 50 s (11 atoms, 192 k-points, 6 steps) to 3.2 min (22 atoms, 120 k-points, 5 steps) on 16 vCPUs (Intel Xeon), summing to 6.9 min.", "r²SCAN single point, 4 runs (11 atoms, spin-polarised, light settings): from 2.4 min (135 k-points) to 3.6 min (144 k-points) on 4 vCPUs (Intel Xeon), summing to 12 min.", "r²SCAN single point with band energies (11 atoms, 540 k-points, bands at 166 k-points, spin-polarised): 3.1 min on 16 vCPUs (Intel Xeon).", "r²SCAN single point with density of states (11 atoms, 96 k-points, 768-point k-mesh for the density of states, spin-polarised): 36 s on 16 vCPUs (Intel Xeon).", "r²SCAN+SOC single point with density of states (11 atoms, 96 k-points, 768-point k-mesh for the density of states): 2.4 min on 16 vCPUs (Intel Xeon).", "Together these used 12 vCPU-hours."]}}